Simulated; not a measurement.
{"formula": "HfZr2B6", "space_group": "P6/mmm", "property": "orbital make-up of the electronic states", "method": {"name": "r²SCAN, with Löwdin's projections of the states", "program": "our DFT code", "known_error": "In our tests on 61 crystals, our DFT code and VASP agreed within 0.05 eV on a centre and 1 point on a share nine times in ten, but another choice of orbitals often changes a share by 10 to 60% of itself, and typically moves a centre by 0.1 eV, or by 0.3 for an early metal's d and 0.7 for a metal's p."}, "notes": ["Our DFT code projects the states on free atoms' orbitals, made orthogonal by Löwdin's method, and our own script averages over energy, so counts and shares are approximate.", "A shell's centre is the mean energy of the middle 80% of its filled states, over all its element's atoms, and its marks are the means around their 10% and 90% points. Its count includes its share of the bonds, so a formally empty shell has one too.", "Energies are from the Fermi level, and states are counted down to −17 eV. A shell may have gaps between its marks, so its centre is a mean and needn't be a level. Weight in a distant band can pull a mark far out, and the centre too.", "Densities of states are of both spins, and are converged to about 5%, except beside narrow peaks and in dips. Those at the Fermi level are averaged over about 0.1 eV, so beside a steep edge they take in its tail.", "The rest of the states lies in shells that aren't named, such as most elements' outer s, or in no orbital, as between the atoms. Most metals' empty p shells aren't projected on, so their neighbours' counts and shares take in part of that weight.", "These states are calculated without spin–orbit coupling, which would split Hf 5d."], "values": {"filled_shells": {"Hf 5d": {"electrons_per_atom": 3.0, "centre_eV": -4.08, "lower_mark_eV": -9.8, "upper_mark_eV": -1.4}, "Zr 4d": {"electrons_per_atom": 3.0, "centre_eV": -3.87, "lower_mark_eV": -9.3, "upper_mark_eV": -1.3}, "B 2p": {"electrons_per_atom": 2.5, "centre_eV": -5.02, "lower_mark_eV": -9.6, "upper_mark_eV": -2.6}}, "states_at_the_fermi_level_per_eV_per_atom": 0.085, "mean_states_per_eV_per_atom_in_ranges_from_the_fermi_level": {"−1.5 to 0 eV": 0.11, "−0.3 to 0 eV": 0.066, "0 to 0.3 eV": 0.11, "0 to 1.5 eV": 0.21}, "shares_at_the_fermi_level_percent": {"Zr 4d": 50, "B 2p": 25, "Hf 5d": 22, "the rest": 3}, "states_at_the_fermi_level_per_eV_per_atom_of_its_element": {"Hf 5d": 0.17, "Zr 4d": 0.19, "B 2p": 0.032}}, "structure": {"cell": {"a": 5.469, "c": 3.527}, "sites": [["Hf", "1a", 0, 0, 0], ["Zr", "2c", "1/3", "2/3", 0], ["B", "6k", 0.332, 0, 0.5]], "relaxed_in": "r²SCAN", "starting_structure": "a calculated one from the Alexandria database"}, "ground_state": {"method": "r²SCAN", "program": "our DFT code", "energy_above_hull_meV_per_atom": 1, "magnetic_order": "none"}, "notes_on_the_results": {"notes": ["Within 1.5 eV of the Fermi level the density of states, per eV and atom and averaged over about 0.1 eV, is highest (0.40) at the upper end of that range. Within 1.5 eV of the Fermi level it is lowest (0.050) at −0.35 eV."]}, "run_times": {"this_property": ["Our DFT code, r²SCAN single point with density of states (9 atoms, 640 k-points, 3,724-point k-mesh for the density of states): 22 s on 4 vCPUs (AMD EPYC)."]}}